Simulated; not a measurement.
{"formula": "Cu8O7", "space_group": "Cm", "property": "surface energy and work function", "of": {"face": "(0 0 1)", "terminations": ["O, with O at 0.11 Å and Cu at 0.54 Å beneath it as cut", "O, with 4 Cu at 0.54 Å beneath it as cut"]}, "method": {"name": "r²SCAN on a slab", "program": "dft", "known_error": "In our r²SCAN tests on four faces of Fe and Ni, work functions were 0.25 to 1.0 eV too low, and Fe's mean surface energy matched measurement; other magnets' are untested."}, "notes": ["The slab was started in the crystal's magnetic order, and no other was tried at the face.", "The surface stress is rough: in our test on one face of a metal, it went from 0.8 to 1.9 N/m with the mesh and the thickness.", "The moments are sizes, for each element's outermost atoms, however deep those lie. Each is within a sphere whose radius is about 0.4 of its atom's shortest bond, so a change in that bond at the face changes the value by that alone.", "The cut breaks 8.8 Cu–Cu (2.76 to 2.88 Å) and 8.8 Cu–O (1.85 to 1.95 Å) bonds per nm², for the two new faces together.", "The slab's two sides differ, so its energy and stress are their means, and any pair of numbers is in the order of the terminations.", "The slab is bare and stoichiometric. A learned potential (PET-OMat) chose its cut and starting positions, from which r²SCAN relaxed it, with its middle held. A reconstruction may have been missed, and no other thickness was tried.", "The remaining notes are on the crystal's structure and ground state.", "r²SCAN binds monovalent Cu in oxides too weakly against divalent Cu and the metal, by about 0.1 eV for each Cu atom in our test against measurement. So it makes Cu₂O unstable against CuO and Cu, though the real one is stable.", "Without a U, r²SCAN can turn an insulating oxide or halide with moments into a metal.", "r²SCAN can give a metal moments that are too large, or that the real one lacks, and can choose the wrong order."], "caution": "The crystal's structure or ground state is in some doubt; see the notes after the results.", "values": {"mean_surface_energy_J_per_m2": 0.91, "work_function_eV": [5.38, 4.9], "mean_tensile_surface_stress_averaged_over_directions_N_per_m": 1.7, "outer_atoms_move_out_from_slab_middle_A": [{"O": -0.14}, {"O": -0.18}], "moment_within_spheres_of_topmost_atoms_μB": [{"Cu": 0.25, "O": 0.08}, {"Cu": 0.33, "O": 0.06}], "their_moment_within_spheres_in_the_crystal_μB": [{"Cu": 0.19, "O": 0.08}, {"Cu": 0.41, "O": 0.04}]}, "structure": {"cell": {"a": 11.775, "b": 5.762, "c": 5.724, "beta": 120.57}, "sites": [["Cu", "2a", 0, 0, 0], ["Cu", "2a", 0.2394, 0, 0.4792], ["Cu", "2a", 0.4833, 0, 0.0041], ["Cu", "2a", 0.7452, 0, 0.5123], ["Cu", "4b", 0.2365, 0.2459, 0.0183], ["Cu", "4b", 0.4941, 0.25, 0.5019], ["O", "2a", 0.0627, 0, 0.369], ["O", "2a", 0.2993, 0, 0.9114], ["O", "2a", 0.4199, 0, 0.6184], ["O", "2a", 0.5601, 0, 0.3906], ["O", "2a", 0.6704, 0, 0.1207], ["O", "2a", 0.8089, 0, 0.8906], ["O", "2a", 0.932, 0, 0.6249]], "relaxed_in": "r²SCAN", "starting_structure": "a calculated one from the Materials Project", "slab": {"atoms": 45, "thickness_A": 14.8, "surface_cell": {"a": 5.76, "b": 6.55, "gamma": 63.9}}}, "ground_state": {"method": "r²SCAN", "program": "dft", "energy_above_hull_meV_per_atom": 76, "magnetic_order": "ferrimagnetic", "kind_of_order_is_decided_in_this_method": false}, "notes_on_the_results": {"notes": ["Another cut of this face gives 0.8 J/m², as the mean of its two sides.", "The remaining notes are on the crystal's structure and ground state.", "The magnetic order is undecided, since the lowest states are too close to rank with confidence."]}, "run_times": {"this_property": ["The learned potential PET-OMat, first guess at the structure, which DFT may not use (15 atoms): 14 s on 4 vCPUs (AMD EPYC).", "The learned potential PET-OMat, screening and relaxations of candidate slabs, 5 runs: from 1.8 min (at most 108 atoms, 2 faces) to 10 min (at most 96 atoms, 13 faces) on 16 vCPUs, summing to 25 min.", "r²SCAN relaxation in a fixed cell, 5 runs (spin-polarised, cell with vacuum): from 2.3 min (45 atoms, 49 k-points, 5 steps) to 13 min (90 atoms, 25 k-points, 8 steps) on 16 vCPUs, summing to 27 min.", "r²SCAN single point, 9 runs (spin-polarised): from 2.9 min (45 atoms, 100 k-points, cell with vacuum) to 11 min (90 atoms, 49 k-points, cell with vacuum) on 16 vCPUs (AMD EPYC), summing to 39 min.", "Together these used 24 vCPU-hours.", "These runs were for 5 cuts of its faces together."]}}